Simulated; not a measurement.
{"formula": "La8RhAg2", "space_group": "C2/m", "property": "plasma frequency and Fermi velocity", "method": {"name": "r²SCAN", "program": "The DFT code and BoltzTraP2 26.3.1", "known_error": "In our tests on 28 metals, its plasma frequencies missed the measured ones by 13% in the median and were mostly too high, most of all in the magnets Fe and FeSn, at 1.7 and 2.6 times the measured."}, "notes": ["BoltzTraP2 interpolated the bands from 1334 irreducible k-points. The sums over the Fermi surface are at 300 K, without spin–orbit coupling. The plasma frequency is Drude's, unscreened. All electrons are taken to have one mean free path λ, which isn't calculated. Correlations that make electrons heavier are left out."], "values": {"plasma_frequency_eV": 2.18, "rms_fermi_velocity_1e5_m_per_s": 2.38, "resistivity_times_mean_free_path_1e-16_ohm_m2": 26.6, "lowest_plasma_frequency_eV": 1.92, "highest_plasma_frequency_eV": 2.43, "resistivity_times_mean_free_path_along_best_axis_1e-16_ohm_m2": 22.5, "resistivity_times_mean_free_path_along_worst_axis_1e-16_ohm_m2": 34.2}, "structure": {"cell": {"a": 19.158, "b": 5.435, "c": 6.996, "beta": 111.04}, "sites": [["La", "4i", 0.0885, 0, 0.4439], ["La", "4i", 0.1654, 0, 0.0086], ["La", "4i", 0.2956, 0, 0.6665], ["La", "4i", 0.4797, 0, 0.195], ["Rh", "2a", 0, 0, 0], ["Ag", "4i", 0.333, 0, 0.27]], "relaxed_in": "r²SCAN", "starting_structure": "a calculated one from the Alexandria database"}, "ground_state": {"method": "r²SCAN", "program": "dft", "energy_above_hull_meV_per_atom": 41, "magnetic_order": "none"}, "notes_on_the_results": {"notes": ["The plasma frequency is 2.43 eV at 16° from c, 2.16 along b and 1.92 at 16° from the normal to the bc plane, with a root mean square of 2.18. On their own k-mesh, these sums have 1.00 states per eV and atom at the Fermi level.", "The resistivity times λ is 22.5 × 10⁻¹⁶ Ω m² at 21° from c, 25.6 along b and 34.2 at 21° from [101], with a harmonic mean of 26.6."]}, "run_times": {"this_property": ["r²SCAN single point with band energies, 7 runs (11 atoms, 144 k-points): from 20 s (bands at 70 k-points) to 92 s (bands at 1,334 k-points) on 16 vCPUs (Intel Xeon), summing to 6.2 min.", "BoltzTraP2, band interpolation and Boltzmann transport, 4 runs (11 atoms, 8 bands): from 3 s (70 irreducible k-points) to 11 s (1,334 irreducible k-points) on 4 vCPUs (AMD EPYC), summing to 23 s.", "Together these used 1.7 vCPU-hours."]}}